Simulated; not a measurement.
{"reaction": "VO(OEt)3 → VO(OEt)2 + OEt", "what": "Loss of OEt from triethoxooxovanadium as a radical, in the gas", "ligands": {"OEt": "ethoxo"}, "about": "Each species is calculated as one uncharged molecule in vacuum, in its lowest form found, whatever its form in a real solid, liquid or vapour. Molecules are chosen to fill series, and some have never been made.", "series": ["Loss of OEt from MO(OEt)3 as a radical, in the gas", "Loss of X from V(O)X3 as a radical, in the gas"], "method": {"program": "The DFT code, in Gaussian basis sets, with all electrons and scalar relativity (X2C).", "structures": "Shapes, conformers and spins were searched with the learned potential OrbMol-v2. The lowest few of each spin were then relaxed in PBE0-D3(BJ), which also gave the harmonic vibrations. That used x2c-TZVPPall on C and H, and the energies' basis on other atoms.", "energies": "Single points on those structures, each with a search for lower electronic states, in x2c-TZVPPall (quadruple zeta from K on) with added diffuse functions, and with no counterpoise correction. Open shells are unrestricted, and so is a singlet where that lowers it. Each species has the spin that is lowest in ωB97M-V, which is the main method. ωB97M(2) is a double hybrid. Its second-order term can fail badly for a partly filled d shell, above all in the first row.", "CCSD(T)": "On restricted Hartree–Fock orbitals, in x2c-TZVPPall, plus MP2's change on going to x2c-QZVPPall with added diffuse functions. Hf to Hg instead have cc-pwCVTZ-PP and cc-pwCVQZ-PP, with core potentials. The valence is correlated, with any shells just under it, and the rest is frozen. It isn't extrapolated to a complete basis.", "thermal_terms": "An ideal gas at 1 bar, of rigid rotors with PBE0-D3(BJ)'s unscaled harmonic vibrations. The entropy of modes under about 100 cm⁻¹ is damped by Grimme's formula. Only one conformer counts, so entropies and free energies of floppy molecules are rough. All the methods share these terms, and the spin–orbit shift.", "charges_and_bond_orders": "Intrinsic charges and spin populations come from the DFT code's own form of intrinsic atomic orbitals, and bond orders are Wiberg–Mayer indices in similar orbitals.", "spin_orbit_coupling": "Only degenerate radicals' first-order lowering is counted, from their PBE0 orbitals, or for a free atom from the DFT code's built-in PBE atom."}, "check_against_measurements": "This reaction counts as unchecked, as the check had too few cases like it. On 30 measured transition metals' bond enthalpies (nearly all to F, Cl or methyl, and none of them to Zr or Hf), ωB97M-V is off by a mean of 18 kJ/mol (4.8%), and passes the marks that were set beforehand.", "check_of_the_search": "Of 139 random reactions that were searched again, with 2.5 times the effort and other random starts, 0 of 263 species and 2 of 32 saddles came out over 4 kJ/mol lower. The largest fall in a barrier was 41 kJ/mol (13%). The reaction enthalpies moved by a mean of 0.1 kJ/mol (0.04%). That leaves out 1 whose repeat hadn't ended.", "doubts": ["Some of these results are doubtful; see the notes after them."], "products_less_reactants": {"enthalpy_at_298_K_kJ_per_mol": {"ωB97M-V": 330.7, "PBE0-D3(BJ)": 334.2, "r²SCAN-D4": 367.0, "ωB97M(2)": 378.1, "CCSD(T)": 372.3}, "agreement": "The 5 values agree on its sign. They span 47 kJ/mol, or 14% of ωB97M-V's.", "its_parts_kJ_per_mol": {"ωB97M-V electronic energy": 346.6, "spin–orbit shift": 0.0, "PBE0-D3(BJ) zero-point energy": -18.8, "heating to 298 K": 2.9}, "PBE0-D3(BJ)_entropy_at_298_K_J_per_mol_K": 190, "ωB97M-V_Gibbs_energy_at_1_bar_kJ_per_mol": {"298 K": 274, "500 K": 234, "700 K": 194}, "D3(BJ)_dispersion's_part_of_PBE0's_value_kJ_per_mol": 13.2}, "the_broken_bond_in_PBE0-D3(BJ)": {"ligand": "OEt", "distances_Å": {"V–O": 1.756}, "bond_order": 0.93, "relaxed_force_constant_N_per_m": 403, "ligand's_intrinsic_charge_e": -0.33, "ligand's_Bader_charge_e": -0.49, "electronic_energy_to_part_the_unrelaxed_fragments_kJ_per_mol": 389, "their_relaxation_afterwards_kJ_per_mol": {"the rest": -33, "the ligand": -6}}, "ceilings_on_the_rate": {"method": "A rough ceiling, as no path was searched: the equilibrium constant, times the rate at which the two products would rejoin if every collision of hard spheres 5 Å across did so, and at most kT/h. A barrier to rejoining, a change of spin or the need to line up makes the real rate lower, perhaps by powers of ten. It's the forward rate alone, in the high-pressure limit, so a small molecule at a reactor's pressure can be far slower, and a surface far faster. The rates aren't checked against measurements, and an error of 10 kJ/mol changes one 8-fold at 300 °C. The methods share their entropies, whose error can be tenfold too, and isn't in the spread.", "200 °C": {"log10_of_the_rate_per_s": {"ωB97M-V": -16.6, "PBE0-D3(BJ)": -17.0, "r²SCAN-D4": -20.6, "ωB97M(2)": -21.8, "CCSD(T)": -21.2}, "spread_across_methods_in_powers_of_ten": 5.2, "in_ωB97M-V": {"set_by": "the products' parting", "ΔH_kJ_per_mol": 330, "log10_of_the_prefactor_of_exp(−ΔH/RT)_per_s": 19.8}}, "300 °C": {"log10_of_the_rate_per_s": {"ωB97M-V": -10.2, "PBE0-D3(BJ)": -10.5, "r²SCAN-D4": -13.5, "ωB97M(2)": -14.5, "CCSD(T)": -14.0}, "spread_across_methods_in_powers_of_ten": 4.3, "in_ωB97M-V": {"set_by": "the products' parting", "ΔH_kJ_per_mol": 329, "log10_of_the_prefactor_of_exp(−ΔH/RT)_per_s": 19.8}}, "400 °C": {"log10_of_the_rate_per_s": {"ωB97M-V": -5.7, "PBE0-D3(BJ)": -6.0, "r²SCAN-D4": -8.5, "ωB97M(2)": -9.4, "CCSD(T)": -8.9}, "spread_across_methods_in_powers_of_ten": 3.7, "in_ωB97M-V": {"set_by": "the products' parting", "ΔH_kJ_per_mol": 328, "log10_of_the_prefactor_of_exp(−ΔH/RT)_per_s": 19.8}}}, "species": [{"species": "VO(OEt)3", "name": "triethoxooxovanadium", "formula": "C6H15O4V", "spin": "singlet", "starts_relaxed": {"by the learned potential": 48, "by DFT, until clearly higher": 3}, "in_PBE0-D3(BJ)": {"bonds_to_the_centre": [{"ligand": "O", "count": 1, "distances_Å": {"V–O": 1.565}, "bond_order": 2.01, "relaxed_force_constant_N_per_m": 859, "ligand's_intrinsic_charge_e": -0.53}, {"ligand": "OEt", "count": 3, "distances_Å": {"V–O": 1.756}, "bond_order": 0.93, "relaxed_force_constant_N_per_m": 403, "ligand's_intrinsic_charge_e": -0.33}], "angles_degrees": {"O–V–O": [108, 109, 110, 111]}, "centre's_charge_e": {"intrinsic": 1.49, "Bader": 2.28}, "dipole_moment_D": 0.71, "highest_filled_level_eV": -7.84, "orbital_gap_eV": 6.21, "zero_point_energy_kJ_per_mol": 565.3, "entropy_at_298_K_J_per_mol_K": 529, "strongest_harmonic_infrared_bands_[cm⁻¹,km/mol]": [[686, 322], [941, 196], [1101, 257], [1135, 901], [3026, 156]], "atoms_Å": "V 0.000 0.000 0.000; O 1.283 -0.261 -0.857; C 0.302 -3.528 0.547; C -0.645 -2.799 -0.378; O -0.916 -1.497 0.081; H -0.098 -3.558 1.562; H 0.452 -4.554 0.203; H 1.274 -3.031 0.568; H -1.604 -3.324 -0.437; H -0.227 -2.752 -1.390; C -1.534 1.076 -3.102; C -0.859 1.889 -2.022; O -0.955 1.255 -0.768; H -1.036 0.111 -3.223; H -1.490 1.605 -4.056; H -2.580 0.897 -2.852; H -1.337 2.869 -1.924; H 0.196 2.054 -2.268; C 1.900 -0.581 3.220; C 1.735 0.576 2.261; O 0.492 0.509 1.603; H 2.849 -0.494 3.754; H 1.893 -1.531 2.684; H 1.091 -0.592 3.952; H 2.542 0.582 1.520; H 1.769 1.528 2.801"}}, {"species": "VO(OEt)2", "name": "diethoxooxovanadium", "formula": "C4H10O3V", "spin": "doublet", "⟨S²⟩_in_ωB97M-V": 0.759, "starts_relaxed": {"by the learned potential": 32, "by DFT, until clearly higher": 3}, "in_PBE0-D3(BJ)": {"bonds_to_the_centre": [{"ligand": "O", "count": 1, "distances_Å": {"V–O": 1.577}, "bond_order": 1.99, "relaxed_force_constant_N_per_m": 820, "ligand's_intrinsic_charge_e": -0.6}, {"ligand": "OEt", "count": 2, "distances_Å": {"V–O": 1.762}, "bond_order": 0.93, "relaxed_force_constant_N_per_m": 400, "ligand's_intrinsic_charge_e": -0.37}], "angles_degrees": {"O–V–O": [119, 121]}, "centre's_charge_e": {"intrinsic": 1.35, "Bader": 1.98}, "centre's_intrinsic_spin_population": 1.13, "dipole_moment_D": 1.32, "highest_filled_level_eV": -6.74, "orbital_gap_eV": 4.8, "zero_point_energy_kJ_per_mol": 377.3, "entropy_at_298_K_J_per_mol_K": 440, "strongest_harmonic_infrared_bands_[cm⁻¹,km/mol]": [[661, 122], [1077, 220], [1171, 824], [3026, 116], [3132, 98]], "atoms_Å": "V 0.000 0.000 0.000; O -0.925 -1.196 0.448; C -3.087 1.010 -1.205; C -1.880 1.891 -1.423; O -0.703 1.354 -0.881; H -2.942 0.032 -1.666; H -3.973 1.472 -1.644; H -3.269 0.856 -0.140; H -1.710 2.055 -2.493; H -2.035 2.876 -0.969; C 2.264 -2.070 1.610; C 2.741 -0.766 1.017; O 1.717 -0.039 0.395; H 3.098 -2.599 2.076; H 1.833 -2.714 0.841; H 1.499 -1.896 2.368; H 3.181 -0.128 1.791; H 3.522 -0.946 0.269"}}, {"species": "OEt", "name": "ethoxyl radical", "formula": "C2H5O", "smiles": "CC[O]", "spin": "doublet", "⟨S²⟩_in_ωB97M-V": 0.754}], "notes_on_the_results": {"doubts": ["ωB97M-V's reaction energy is 42 kJ/mol below CCSD(T)'s 388 (both electronic), so the main value is unsure."]}, "run_times": ["search over shapes, conformers and spins, with the learned potential OrbMol-v2, 3 runs (8 to 26 atoms): 22 to 354 s each on 4 vCPUs (AMD EPYC).", "PBE0-D3(BJ) relaxations and vibrations, in the DFT code (26 atoms): 428 s on 16 vCPUs (AMD EPYC).", "single points in four functionals, with PBE0's charges and bond orders, in the DFT code (26 atoms): 154 s on 16 vCPUs (AMD EPYC).", "PBE0-D3(BJ) relaxations and vibrations, in the DFT code (18 atoms): 626 s on 8 vCPUs (AMD EPYC).", "single points in four functionals, with PBE0's charges and bond orders, in the DFT code (18 atoms): 224 s on 8 vCPUs (AMD EPYC).", "PBE0-D3(BJ) relaxations and vibrations, in the DFT code (8 atoms): 45 s on 4 vCPUs (AMD EPYC).", "single points in four functionals, with PBE0's charges and bond orders, in the DFT code (8 atoms): 31 s on 4 vCPUs (AMD EPYC).", "CCSD(T) in a triple-zeta basis, and MP2 in a quadruple-zeta one, in the DFT code (26 atoms): 43 s on one H200.", "CCSD(T) in a triple-zeta basis, and MP2 in a quadruple-zeta one, in the DFT code, in which at least one calculation stopped for want of memory (18 atoms): 422 s on 16 vCPUs (AMD EPYC).", "CCSD(T) in a triple-zeta basis, and MP2 in a quadruple-zeta one, in the DFT code (18 atoms): 2,536 s on 32 vCPUs (AMD EPYC).", "CCSD(T) in a triple-zeta basis, and MP2 in a quadruple-zeta one, in the DFT code (8 atoms): 27 s on 8 vCPUs (AMD EPYC).", "PBE0-D3(BJ) single points of the two unrelaxed fragments, in the DFT code (18 atoms): 22 s on 8 vCPUs (AMD EPYC)."]}